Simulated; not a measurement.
{"formula": "LiGd2RuO6", "space_group": "P2_1/c", "property": "magnetic ground state among collinear orders", "method": {"name": "r²SCAN", "program": "dft", "known_error": "On compounds whose moments are Gd's in our tests, it told rightly whether a magnet has a net moment or is an antiferromagnet in 74 of 88, and gave a net moment to 14 of the 68 antiferromagnets. Its competing phases and elements may have used any of our builds. Put on one zero, their energies agreed within 0.13 meV per atom in nine of ten, but about one magnetic run in fifty ended in another state."}, "notes": ["The moments are spins alone, and a site's is that within a sphere whose radius is about 0.4 of its atom's shortest bond. That holds only a third to three quarters of a 4d or 5d ion's spin.", "A label such as O1 counts that element's sites, in the structure's order."], "caution": "Some of these results are doubtful; see the notes after them.", "structure": {"cell": {"a": 5.321, "b": 5.72, "c": 9.21, "beta": 124.69}, "sites": [["Li", "2a", 0, 0, 0], ["Gd", "4e", 0.2296, 0.0769, 0.7488], ["Ru", "2d", 0.5, 0, 0.5], ["O", "4e", 0.1478, 0.1812, 0.4488], ["O", "4e", 0.2668, 0.7083, 0.442], ["O", "4e", 0.3646, 0.0365, 0.2555]], "relaxed_in": "r²SCAN", "starting_structure": "a calculated one from the Materials Project"}, "values": {"magnetic_order": "antiferromagnetic", "kind_of_order_is_decided_in_this_method": true, "net_moment_μB_per_formula_unit": 0.0, "site_moments_μB": {"Gd": [6.85, -6.85], "Ru": [1.55, -1.55], "O1": [0.14, -0.14], "O2": [0.13, -0.13], "O3": [0.11, -0.11]}, "list_of_orders": [{"order": "spins opposed in all of the Ru–Ru pairs at 5.33 Å, half at 5.42 Å, half at 5.47 Å and half of the Gd–Gd pairs at 3.77 Å", "energy_meV_per_magnetic_atom": -13.7}, {"order": "the ground state's order (spins opposed in all of the Ru–Ru pairs at 5.33 Å, all at 5.42 Å, none at 5.47 Å and none of the Gd–Gd pairs at 3.77 Å)", "energy_meV_per_magnetic_atom": -13.7}, {"order": "spins opposed in none of the Ru–Ru pairs at 5.33 Å, all at 5.42 Å, all at 5.47 Å and all of the Gd–Gd pairs at 3.77 Å", "energy_meV_per_magnetic_atom": -12.5}, {"order": "Gd opposed to Ru", "energy_meV_per_magnetic_atom": -10.6}, {"order": "parallel spins", "energy_meV_per_magnetic_atom": 0}]}, "ground_state": {"method": "r²SCAN", "program": "dft", "energy_above_hull_meV_per_atom": 0}, "notes_on_the_results": {"notes": ["By their coarse meshes of k-points, the list's energies can be several meV off.", "Ru spins are opposed in all of the Ru–Ru pairs at 5.32 Å and in all at 5.42 Å. Gd spins are parallel out to 3.77 Å, and opposed in all of the Gd–Gd pairs at 3.87 Å and in none at 3.91 Å. The spins form alternating (1 0 −2) layers, 1.0 to 2.3 Å apart.", "This is the lowest state found from 20 collinear starts. The list's distances and energies, per Gd or Ru atom, are from rougher runs with fewer k-points, on the structure relaxed from parallel spins. With the two compared states relaxed and with the full k-points, this state lies 14.4 meV per Gd or Ru atom below parallel spins. The order that is lowest in the list has no final run to set against this one, so the pattern of the opposed spins is in doubt. The list leaves out further states, from −11.9 up.", "Without a U, the gap in r²SCAN of a compound with moments on an open d shell can be several times too narrow.", "The ground state leaves out spin–orbit coupling, which is strong on Ru, and can change or remove the moments, and with them the order and any gap."]}}